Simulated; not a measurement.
{"material": "amorphous Ga₂Ti₂O₇ on monolayer WS₂", "family": "amorphous insulators on monolayer channels", "design": {"channel": "WS2", "host": "Ga", "guest": "Ti", "share": 0.5, "nitrogen": 0}, "what": "one periodic stack of amorphous Ga₂Ti₂O₇ and monolayer WS₂, with two interfaces", "formula": "Ga22Ti22W12H8O81S24", "method": "A stack is periodic, with one perfect trigonal prismatic sheet of 12 formula units between the two faces of a film of the insulator. The film was melted and quenched alone by the learned potential PET-MAD, with every mass set to 25 u, and four hydrogens on each face, which extra anions balance (two H₂O in an oxide). Restraints kept it within 21 Å, the anions apart, and each hydrogen on an anion near its face. That potential, with D3's dispersion, laid the sheet on the film and set the stack's height. Then r²SCAN+rVV10 relaxed its atoms for up to about eight steps at Γ, and r²SCAN at one other k-point lined up the sheet and the film's middle by the potentials at their atoms. The insulator's edges are medians over 6 cells of the glass alone, which PET-MAD quenched and r²SCAN relaxed. They are from PBE0 with 1/ε∞ of exact exchange, in one snapshot of PET-MAD's zero-point and 300 K vibrations. The sheet is cut from the 2H crystal, as r²SCAN+rVV10 relaxes that. Its edges are the free sheet's in HSE06, each moved as spin–orbit coupling moves r²SCAN's. The code is our DFT code, but for the crystal, the spin–orbit shifts and the glass's ε∞, which are VASP's.", "check_against_measurements": {"summary": "This method failed its check, against 20 barriers for holes by photoemission on MoS₂ and WS₂ of one or more layers. A change of insulator was 1.31 eV off (root mean square), where 0.5 was allowed and predicting no change gives 1.28. The values were 1.0 eV off, and the worst, one each of TiO₂ and ZnO, 2.5 eV. Three changes of channel on silica were 0.95 eV off, against 0.57. Six conduction edges by internal photoemission were from 0.4 eV too low to 1.4 eV too high. These figures are from before hydrogen was tethered to the anions in the melt. The channel's gap, which the barrier for electrons subtracts, is unchecked, as are the density, the permittivity and the bonds.", "properties": {}}, "caveats": ["The barriers rest on the dipoles of the film's faces, which the potential and the assumed amount of hydrogen set, and the standard errors leave that out. The potential feels no long-range field, and nothing keeps a film unpolarised. So a stack's barriers are for the film's middle, between faces whose own can differ by 2 eV. An insulator that is grown on a sheet may meet it quite differently, and its screening of the sheet's gap isn't included.", "A stack has a gap if r²SCAN gives it over 0.3 eV at its one k-point. The others are averaged in, and the mean is unsound if they are the majority.", "By our own rule, a cell is partly crystallised if its cations' strongest Bragg peak is over half a perfect crystal's. Glassy ones have 0.15 to 0.4 of it, and some lie between.", "The hybrid's gaps of these glasses can miss those of real films by about 2 eV either way. Silica's is 9.9 eV against a measured 8.9 (Afanas'ev and Stesmans, 2000).", "The quick quench leaves defects in some films, such as molecules of water, or silicon with under four anions."], "this_stack": {"electron_barrier_ev": 0.634, "hole_barrier_ev": 2.637, "r2scan_gap_at_one_k_point_ev": 1.916}, "mean_of_all_stacks": {"electron_barrier_ev": 0.601, "hole_barrier_ev": 2.67, "percent_with_a_gap": 100.0}, "partly_crystallised": false, "strongest_bragg_peak_of_the_cations": 0.257, "closest_pair_across_without_hydrogen": {"atoms": "S–O", "angstrom": 2.83}, "hydrogens_on_no_anion": 0, "oxygens_with_two_or_more_hydrogens": 0, "quench_ps": 15.0, "structure_from_learned_potential": {"lattice_angstrom": [[10.97, 0.0, 0.0], [-5.485, 9.5, 0.0], [0.0, 0.0, 24.919]], "sites_fractional": [["W", 0.1627, 0.6534, 0.0529], ["S", 0.8281, 0.3184, 0.9898], ["S", 0.8291, 0.3205, 0.1152], ["W", 0.3283, 0.9859, 0.0534], ["S", 0.9965, 0.6545, 0.9905], ["S", 0.9941, 0.6523, 0.1151], ["W", 0.1615, 0.1525, 0.0529], ["S", 0.8293, 0.8201, 0.9901], ["S", 0.827, 0.8186, 0.1151], ["W", 0.3286, 0.4861, 0.0522], ["S", 0.9952, 0.1527, 0.99], ["S", 0.9951, 0.1534, 0.1153], ["W", 0.4954, 0.8196, 0.053], ["S", 0.1618, 0.4869, 0.9899], ["S", 0.1619, 0.4861, 0.1151], ["W", 0.4939, 0.3185, 0.0517], ["S", 0.162, 0.9857, 0.9908], ["S", 0.1617, 0.9865, 0.116], ["W", 0.6614, 0.6526, 0.0519], ["S", 0.3271, 0.3181, 0.9894], ["S", 0.329, 0.3198, 0.1149], ["W", 0.828, 0.9862, 0.0527], ["S", 0.495, 0.6535, 0.9895], ["S", 0.4958, 0.6519, 0.115], ["W", 0.6625, 0.1525, 0.0531], ["S", 0.3291, 0.8208, 0.9907], ["S", 0.3287, 0.8198, 0.116], ["W", 0.8285, 0.4854, 0.052], ["S", 0.4958, 0.1516, 0.991], ["S", 0.4958, 0.1543, 0.1154], ["W", 0.9951, 0.8202, 0.0531], ["S", 0.662, 0.4857, 0.989], ["S", 0.6601, 0.4838, 0.1127], ["W", 0.9951, 0.3196, 0.0524], ["S", 0.6613, 0.9863, 0.9901], ["S", 0.6621, 0.9863, 0.1157], ["O", 0.2232, 0.7459, 0.8722], ["O", 0.6917, 0.5403, 0.3274], ["O", 0.0984, 0.5441, 0.6782], ["O", 0.1574, 0.1917, 0.3927], ["O", 0.4765, 0.939, 0.8184], ["Ti", 0.9117, 0.076, 0.4845], ["Ti", 0.1115, 0.5178, 0.3991], ["Ti", 0.5965, 0.3509, 0.3647], ["Ga", 0.8221, 0.292, 0.4463], ["Ti", 0.0685, 0.255, 0.7775], ["Ti", 0.9297, 0.2275, 0.6152], ["O", 0.2334, 0.3031, 0.8114], ["O", 0.8588, 0.6306, 0.605], ["Ga", 0.5555, 0.7179, 0.6965], ["O", 0.6742, 0.3686, 0.6419], ["O", 0.6552, 0.1366, 0.7411], ["Ti", 0.3643, 0.4422, 0.767], ["O", 0.0958, 0.9251, 0.3523], ["O", 0.0868, 0.0741, 0.4921], ["O", 0.4669, 0.9211, 0.5525], ["O", 0.8626, 0.2902, 0.678], ["Ti", 0.7988, 0.4679, 0.5676], ["O", 0.0243, 0.6524, 0.395], ["Ga", 0.4562, 0.8902, 0.6269], ["Ti", 0.1465, 0.5811, 0.8368], ["Ti", 0.5752, 0.2008, 0.793], ["Ti", 0.3112, 0.8953, 0.5045], ["Ti", 0.5294, 0.0473, 0.2982], ["Ga", 0.8546, 0.8973, 0.7646], ["O", 0.1672, 0.3243, 0.7164], ["O", 0.6109, 0.9626, 0.3546], ["O", 0.1383, 0.3729, 0.619], ["O", 0.1921, 0.1163, 0.2486], ["Ti", 0.1428, 0.5351, 0.6008], ["O", 0.5452, 0.6598, 0.5119], ["Ga", 0.6629, 0.1994, 0.6644], ["Ga", 0.2514, 0.1683, 0.5288], ["O", 0.7314, 0.643, 0.4262], ["O", 0.3767, 0.9355, 0.3505], ["Ga", 0.7796, 0.6728, 0.275], ["O", 0.1587, 0.7785, 0.5378], ["O", 0.4442, 0.4721, 0.6197], ["Ti", 0.3017, 0.9176, 0.8359], ["O", 0.7294, 0.5958, 0.2102], ["O", 0.5884, 0.2325, 0.313], ["O", 0.3669, 0.0873, 0.5197], ["O", 0.6301, 0.2221, 0.864], ["O", 0.8895, 0.9288, 0.4299], ["O", 0.3728, 0.5974, 0.7238], ["Ga", 0.5725, 0.4488, 0.6607], ["O", 0.2948, 0.5823, 0.5491], ["O", 0.9352, 0.0669, 0.3131], ["O", 0.9876, 0.4889, 0.879], ["O", 0.2026, 0.9185, 0.4418], ["O", 0.6737, 0.856, 0.7461], ["O", 0.0493, 0.3826, 0.3497], ["O", 0.935, 0.0749, 0.787], ["Ga", 0.8621, 0.583, 0.435], ["O", 0.8848, 0.1686, 0.4245], ["O", 0.3435, 0.0457, 0.8872], ["Ga", 0.0441, 0.997, 0.6555], ["O", 0.4659, 0.0648, 0.6531], ["O", 0.726, 0.7849, 0.3117], ["O", 0.3706, 0.796, 0.4553], ["O", 0.8966, 0.5756, 0.7409], ["O", 0.3982, 0.005, 0.2441], ["O", 0.2707, 0.4981, 0.4311], ["Ga", 0.7368, 0.9569, 0.3049], ["O", 0.9342, 0.1887, 0.5404], ["O", 0.9622, 0.8194, 0.2573], ["Ti", 0.5864, 0.6318, 0.3615], ["O", 0.2445, 0.6879, 0.3639], ["O", 0.2397, 0.2095, 0.5962], ["Ti", 0.0407, 0.7726, 0.7501], ["O", 0.4907, 0.2288, 0.4151], ["Ti", 0.2593, 0.6963, 0.7062], ["O", 0.6558, 0.3765, 0.7703], ["Ga", 0.3264, 0.0425, 0.7023], ["O", 0.1274, 0.8813, 0.8059], ["O", 0.9566, 0.4362, 0.5808], ["O", 0.4656, 0.4351, 0.3743], ["O", 0.3903, 0.0965, 0.7723], ["O", 0.8917, 0.586, 0.508], ["O", 0.7165, 0.1231, 0.605], ["O", 0.2135, 0.1173, 0.688], ["O", 0.303, 0.5538, 0.834], ["O", 0.6675, 0.1874, 0.4889], ["O", 0.6617, 0.6189, 0.6992], ["O", 0.5379, 0.5272, 0.7966], ["Ga", 0.6528, 0.0518, 0.5367], ["O", 0.1605, 0.6719, 0.7716], ["Ga", 0.0862, 0.0008, 0.422], ["Ga", 0.4713, 0.6227, 0.5796], ["O", 0.0626, 0.9172, 0.5963], ["O", 0.8442, 0.797, 0.5228], ["Ti", 0.1923, 0.8312, 0.3772], ["O", 0.836, 0.7356, 0.7968], ["O", 0.7617, 0.3984, 0.4069], ["O", 0.4605, 0.6727, 0.3292], ["O", 0.4551, 0.8529, 0.704], ["O", 0.661, 0.0294, 0.2583], ["O", 0.6309, 0.387, 0.5356], ["O", 0.951, 0.0952, 0.6457], ["Ti", 0.7107, 0.5691, 0.7658], ["O", 0.9595, 0.8708, 0.7116], ["Ti", 0.265, 0.3075, 0.6551], ["Ga", 0.0058, 0.2053, 0.3655], ["Ga", 0.5191, 0.2516, 0.4878], ["O", 0.4184, 0.3602, 0.7088], ["O", 0.2818, 0.7228, 0.6298], ["Ti", 0.9734, 0.7634, 0.5568], ["Ti", 0.7254, 0.7772, 0.4705], ["O", 0.7242, 0.9529, 0.5004], ["O", 0.5644, 0.7401, 0.4173], ["Ga", 0.576, 0.9485, 0.7598], ["Ga", 0.3156, 0.3527, 0.4216], ["Ga", 0.3802, 0.6393, 0.4803], ["O", 0.3705, 0.3194, 0.4864], ["Ti", 0.4479, 0.7965, 0.3757], ["O", 0.1975, 0.8471, 0.7026], ["O", 0.5564, 0.7751, 0.6259], ["Ga", 0.9476, 0.4404, 0.7247], ["O", 0.9985, 0.4416, 0.4566], ["Ga", 0.0572, 0.9986, 0.2925], ["O", 0.0131, 0.3905, 0.7859], ["H", 0.4155, 0.9806, 0.2089], ["H", 0.2647, 0.0906, 0.2456], ["H", 0.6574, 0.4986, 0.2133], ["H", 0.9841, 0.8181, 0.2198], ["H", 0.33, 0.5215, 0.8654], ["H", 0.4417, 0.1115, 0.8954], ["H", 0.9868, 0.5473, 0.9079], ["H", 0.7185, 0.3037, 0.8742]]}, "structure_after_r2scan": {"lattice_angstrom": [[10.97, 0.0, 0.0], [-5.485, 9.5, 0.0], [0.0, 0.0, 24.919]], "sites_fractional": [["W", 0.192, 0.599, 0.057], ["S", 0.858, 0.2653, 0.9935], ["S", 0.8581, 0.2652, 0.1198], ["W", 0.3575, 0.9315, 0.0566], ["S", 0.0248, 0.6, 0.9952], ["S", 0.0239, 0.5983, 0.12], ["W", 0.1915, 0.0992, 0.0565], ["S", 0.8582, 0.7655, 0.9935], ["S", 0.8571, 0.7663, 0.1193], ["W", 0.358, 0.4321, 0.0565], ["S", 0.025, 0.0995, 0.9935], ["S", 0.0246, 0.0989, 0.1195], ["W", 0.5248, 0.7656, 0.0567], ["S", 0.1915, 0.4329, 0.9936], ["S", 0.1917, 0.432, 0.1197], ["W", 0.5238, 0.2648, 0.0558], ["S", 0.1904, 0.9315, 0.9939], ["S", 0.1914, 0.933, 0.1199], ["W", 0.6913, 0.5985, 0.0565], ["S", 0.3572, 0.2655, 0.9931], ["S", 0.3584, 0.2656, 0.1194], ["W", 0.8581, 0.9325, 0.0563], ["S", 0.5248, 0.599, 0.9935], ["S", 0.5249, 0.5986, 0.1196], ["W", 0.692, 0.0987, 0.0567], ["S", 0.3581, 0.7653, 0.9936], ["S", 0.3585, 0.7657, 0.1199], ["W", 0.8572, 0.4311, 0.0568], ["S", 0.525, 0.0975, 0.9937], ["S", 0.525, 0.0991, 0.1192], ["W", 0.0244, 0.7664, 0.0572], ["S", 0.6916, 0.4322, 0.9931], ["S", 0.6892, 0.4296, 0.1185], ["W", 0.0248, 0.2659, 0.0566], ["S", 0.6911, 0.9321, 0.9934], ["S", 0.6918, 0.9321, 0.1197], ["O", 0.2017, 0.7544, 0.8697], ["O", 0.6815, 0.5531, 0.3287], ["O", 0.0858, 0.5641, 0.6755], ["O", 0.1451, 0.205, 0.3922], ["O", 0.4515, 0.9224, 0.8158], ["Ti", 0.9008, 0.0911, 0.4833], ["Ti", 0.1015, 0.5316, 0.3986], ["Ti", 0.5854, 0.3624, 0.3647], ["Ga", 0.8119, 0.3067, 0.4464], ["Ti", 0.0563, 0.2726, 0.7762], ["Ti", 0.9219, 0.2447, 0.6138], ["O", 0.2196, 0.3283, 0.8119], ["O", 0.8509, 0.6472, 0.6046], ["Ga", 0.5492, 0.7336, 0.6936], ["O", 0.6632, 0.3832, 0.6401], ["O", 0.6442, 0.1481, 0.7405], ["Ti", 0.3546, 0.4636, 0.7675], ["O", 0.0875, 0.9381, 0.3527], ["O", 0.0739, 0.0857, 0.4913], ["O", 0.4568, 0.9344, 0.5514], ["O", 0.8515, 0.3052, 0.6768], ["Ti", 0.7874, 0.4827, 0.5669], ["O", 0.0161, 0.6662, 0.3951], ["Ga", 0.4475, 0.9054, 0.626], ["Ti", 0.134, 0.5931, 0.835], ["Ti", 0.5703, 0.2194, 0.7912], ["Ti", 0.2983, 0.9065, 0.5046], ["Ti", 0.5196, 0.0606, 0.2981], ["Ga", 0.8474, 0.9154, 0.7613], ["O", 0.1559, 0.3397, 0.7153], ["O", 0.6014, 0.9719, 0.3533], ["O", 0.1269, 0.392, 0.6181], ["O", 0.1936, 0.1388, 0.2535], ["Ti", 0.1317, 0.5536, 0.5986], ["O", 0.5356, 0.6742, 0.5113], ["Ga", 0.6538, 0.2146, 0.6626], ["Ga", 0.2374, 0.1773, 0.5288], ["O", 0.7216, 0.6571, 0.426], ["O", 0.3701, 0.9506, 0.3517], ["Ga", 0.7745, 0.6819, 0.2749], ["O", 0.1484, 0.7865, 0.539], ["O", 0.4341, 0.4878, 0.6193], ["Ti", 0.2945, 0.9322, 0.8339], ["O", 0.7488, 0.5816, 0.2156], ["O", 0.5818, 0.2469, 0.3127], ["O", 0.3555, 0.0995, 0.5205], ["O", 0.645, 0.2296, 0.858], ["O", 0.8771, 0.9423, 0.4289], ["O", 0.3661, 0.6132, 0.7199], ["Ga", 0.5609, 0.4619, 0.6606], ["O", 0.2849, 0.5975, 0.5475], ["O", 0.9246, 0.0784, 0.3131], ["O", 0.9828, 0.4813, 0.879], ["O", 0.1894, 0.9306, 0.4432], ["O", 0.6646, 0.8704, 0.7439], ["O", 0.0376, 0.3966, 0.3496], ["O", 0.9246, 0.0913, 0.7851], ["Ga", 0.8525, 0.5972, 0.4342], ["O", 0.8718, 0.182, 0.4233], ["O", 0.3559, 0.0639, 0.8853], ["Ga", 0.0397, 0.0153, 0.6529], ["O", 0.4578, 0.0806, 0.652], ["O", 0.7131, 0.7924, 0.309], ["O", 0.3554, 0.8077, 0.4542], ["O", 0.8837, 0.591, 0.7397], ["O", 0.3834, 0.0164, 0.246], ["O", 0.2601, 0.5114, 0.4302], ["Ga", 0.7265, 0.9663, 0.3034], ["O", 0.9234, 0.2039, 0.5392], ["O", 0.9487, 0.8418, 0.2556], ["Ti", 0.5761, 0.6424, 0.3608], ["O", 0.2346, 0.7018, 0.362], ["O", 0.2255, 0.2292, 0.5946], ["Ti", 0.0325, 0.7894, 0.7489], ["O", 0.4817, 0.2382, 0.415], ["Ti", 0.2498, 0.7109, 0.7055], ["O", 0.6401, 0.3898, 0.7653], ["Ga", 0.3182, 0.0561, 0.7016], ["O", 0.1197, 0.8992, 0.804], ["O", 0.943, 0.4492, 0.5797], ["O", 0.4557, 0.4466, 0.3751], ["O", 0.3828, 0.1007, 0.7721], ["O", 0.8827, 0.6019, 0.5074], ["O", 0.7077, 0.1372, 0.6039], ["O", 0.2087, 0.1343, 0.6865], ["O", 0.3052, 0.5888, 0.825], ["O", 0.6583, 0.2039, 0.4897], ["O", 0.654, 0.6347, 0.6975], ["O", 0.5303, 0.5458, 0.7953], ["Ga", 0.6425, 0.0656, 0.5359], ["O", 0.1453, 0.6854, 0.7691], ["Ga", 0.0742, 0.0133, 0.4214], ["Ga", 0.4595, 0.6371, 0.5787], ["O", 0.0592, 0.9369, 0.5932], ["O", 0.8328, 0.8112, 0.5226], ["Ti", 0.1853, 0.8452, 0.3783], ["O", 0.8284, 0.7548, 0.7944], ["O", 0.7518, 0.413, 0.407], ["O", 0.4498, 0.683, 0.3287], ["O", 0.4443, 0.8675, 0.7027], ["O", 0.6516, 0.0443, 0.2585], ["O", 0.6206, 0.4045, 0.5339], ["O", 0.9466, 0.1143, 0.6444], ["Ti", 0.7026, 0.5874, 0.7643], ["O", 0.9531, 0.889, 0.7088], ["Ti", 0.255, 0.3249, 0.6546], ["Ga", 0.9936, 0.2186, 0.3647], ["Ga", 0.5064, 0.2651, 0.4877], ["O", 0.4072, 0.378, 0.7087], ["O", 0.2747, 0.737, 0.6289], ["Ti", 0.963, 0.7778, 0.5559], ["Ti", 0.7147, 0.7909, 0.4697], ["O", 0.7135, 0.9674, 0.4993], ["O", 0.5508, 0.7506, 0.417], ["Ga", 0.5647, 0.9603, 0.7589], ["Ga", 0.3035, 0.365, 0.4212], ["Ga", 0.3718, 0.6537, 0.4788], ["O", 0.3571, 0.3287, 0.4857], ["Ti", 0.4372, 0.8075, 0.3742], ["O", 0.1882, 0.8627, 0.7007], ["O", 0.5493, 0.7923, 0.6238], ["Ga", 0.9365, 0.4587, 0.7219], ["O", 0.9894, 0.4552, 0.4562], ["Ga", 0.0507, 0.0148, 0.2928], ["O", 0.0028, 0.4094, 0.7826], ["H", 0.4095, 0.0119, 0.2093], ["H", 0.2638, 0.11, 0.2492], ["H", 0.6901, 0.4829, 0.2236], ["H", 0.9851, 0.8352, 0.2209], ["H", 0.3872, 0.6829, 0.8276], ["H", 0.4527, 0.1107, 0.8982], ["H", 0.9868, 0.5264, 0.9131], ["H", 0.7403, 0.3005, 0.8679]]}, "definitions": "The barrier for holes is the channel's valence edge less the insulator's, and that for electrons is the insulator's conduction edge less the channel's. By our own rule, the glass's valence edge passes over one filled level for every 20 anions, which in oxides usually puts it 0.2 to 0.7 eV under the highest, and with nitrogen can put it further. Its conduction edge passes over up to as many empty levels that are spread over fewer than ten atoms.", "run_times": ["r²SCAN and HSE06 on the channel in our DFT code, 2 runs (3 to 12 atoms): 22 to 28 s each on 16 vCPUs (AMD EPYC, Intel Xeon).", "melt, quench and vibrations of the glass with PET-MAD, 6 runs (110 atoms): 2,395 to 4,242 s each on 4 vCPUs (AMD EPYC).", "r²SCAN relaxation of the glass in our DFT code, 6 runs (110 atoms): 220 to 949 s each on 16 vCPUs (AMD EPYC, Intel Xeon).", "levels of the glass in our DFT code, once with HSE06 and twice with dielectric-dependent PBE0, 6 runs (110 atoms): 337 to 811 s each on 16 vCPUs (AMD EPYC, Intel Xeon).", "melt and quench of the film with PET-MAD, 16 runs (133 atoms): 2,153 to 2,574 s each on 4 vCPUs (AMD EPYC).", "relaxation of the sheet on the film with PET-MAD and D3, 16 runs (169 atoms): 456 to 1,053 s each on 4 vCPUs (AMD EPYC).", "r²SCAN+rVV10 relaxation of the stack in our DFT code, 16 runs (169 atoms): 63 to 134 s each on 16 vCPUs (AMD EPYC, Intel Xeon)."]}